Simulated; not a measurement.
{"formula": "RuAsSe", "space_group": "P2_1/c", "property": "elastic stiffness", "method": {"name": "r²SCAN, from the stresses under strains of about 1% with the atoms relaxed, at 0 K", "program": "dft", "known_error": "In our tests of r²SCAN on semiconductors and insulators without moments, the bulk modulus was typically 6% from the measured one (167 crystals), and the shear modulus 4%, mostly too high (57)."}, "notes": ["The constants are the independent ones, in Voigt's notation, with x along a and y in the plane of a and b.", "The first three moduli are a polycrystal's, as Hill's means of Reuss's and Voigt's bounds, and they give the sound speeds and the Debye temperature. The hydrostatic bulk modulus is a single crystal's, in the limit of zero pressure. The minimum conductivity is Cahill's estimate of what vibrations alone would carry in the same solid fully disordered, at high temperature, and isn't the crystal's.", "An elastically stable crystal can still have unstable vibrations."], "caution": "The crystal's structure or ground state is in some doubt; see the notes after the results.", "values": {"bulk_modulus_GPa": 149, "shear_modulus_GPa": 102, "young_modulus_GPa": 249, "poisson_ratio": 0.22, "elastically_stable": true, "elastic_constants_GPa": {"C11": 288, "C12": 73.2, "C13": 73.3, "C22": 345, "C23": 63.0, "C33": 298, "C44": 91.6, "C55": 86.9, "C66": 105, "C15": 14.8, "C25": -15.9, "C35": -21.5, "C46": -22.6}, "density_g_per_cm3": 7.99, "hydrostatic_bulk_modulus_GPa": 149, "bulk_modulus_bounds_GPa": [149, 150], "shear_modulus_bounds_GPa": [98.4, 105], "universal_anisotropy_index": 0.34, "bulk_over_shear_modulus": 1.47, "young_moduli_along_x_y_z_GPa": [255, 317, 267], "linear_compressibilities_along_x_y_z_per_TPa": [2.32, 1.99, 2.41], "longitudinal_sound_speed_km_per_s": 5.97, "transverse_sound_speed_km_per_s": 3.57, "mean_sound_speed_km_per_s": 3.95, "debye_temperature_K": 451, "minimum_lattice_thermal_conductivity_W_per_m_K": 1.1}, "measured": ["Measured: density 8.11 g/cm³ (arsenopyrite type, 298 K, X-ray density)."], "structure": {"cell": {"a": 6.104, "b": 6.087, "c": 6.173, "beta": 112.47}, "sites": [["Ru", "4e", 0.225, 0.0022, 0.2064], ["As", "4e", 0.3549, 0.1316, 0.6218], ["Se", "4e", 0.1599, 0.6274, 0.3136]], "relaxed_in": "r²SCAN", "starting_structure": "a calculated one from the Materials Project"}, "ground_state": {"method": "r²SCAN", "program": "dft", "energy_above_hull_meV_per_atom": 60, "magnetic_order": "none"}, "notes_on_the_results": {"notes": ["The remaining notes are on the crystal's structure and ground state.", "The crystal lies 60 meV per atom above another structure of this formula, one from our own calculations in space group P2_1/c too but with its atoms arranged differently.", "At its size, the gap in r²SCAN is typically 20 to 40% too narrow, by our tests, and can be under half the real one."]}, "run_times": {"this_property": ["r²SCAN relaxation in a fixed cell for the elastic constants, 2 runs (12 atoms, 240 k-points, 5 steps): 22 to 32 s each on 16 vCPUs (AMD EPYC).", "r²SCAN relaxation in a fixed cell for the elastic constants, 3 runs (12 atoms, 240 k-points, 5 steps): 4 to 5 s each on one H100 GPU, summing to 12 s.", "r²SCAN relaxation in a fixed cell for the elastic constants, 3 runs (12 atoms, 240 k-points, 5 steps): 1.7 to 2.4 min each on 4 vCPUs (Intel Xeon), summing to 6.3 min.", "Together these used 40 vCPU-minutes and 12 s of an H100."]}}